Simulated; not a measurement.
{"formula": "CaAcAlS4", "space_group": "P2_1/m", "property": "relaxed structure and formation energy", "method": {"name": "r²SCAN", "program": "dft", "known_error": "On compounds other than oxides and halides in our tests, it missed measured formation enthalpies by 0.06 eV per atom and volumes by 1.6% on average."}, "notes": ["A learned potential took the relaxation's first steps, and DFT finished it. No distortion of lower symmetry was looked for, except any that an order of spins or orbitals brings, so the crystal may be unstable against one.", "The values with spin–orbit coupling rest on a further run, with no atom moved. All the others leave it out.", "The hull is built from a list of measured and predicted phases of these elements, in the same method. Most of those were relaxed by a learned potential and then loosely by DFT, which in a few left the potential's cell as it was.", "A label such as S1 counts that element's sites, in the structure's order.", "The formation energy is relative to fcc Ca, fcc Al, fcc Ac and orthorhombic S₈.", "Our list of phases has no other structure of this formula, so none was compared.", "Actinium has no stable isotope, so this crystal is radioactive.", "The gap in r²SCAN is typically 20 to 30% too narrow, by our tests."], "structure": {"cell": {"a": 6.63, "b": 6.701, "c": 8.068, "beta": 107.9}, "sites": [["Ca", "2e", 0.2191, 0.25, 0.0516], ["Al", "2e", 0.7608, 0.25, 0.1844], ["Ac", "2e", 0.2562, 0.25, 0.5649], ["S", "2e", 0.563, 0.25, 0.91], ["S", "2e", 0.5704, 0.25, 0.3708], ["S", "4f", 0.0057, 0.0015, 0.7528]], "relaxed_in": "r²SCAN", "before_relaxation": {"source": "a calculated one from the Alexandria database", "space_group": "P2_1/m", "cell": {"a": 6.661, "b": 6.718, "c": 8.075, "beta": 107.95}, "sites": [["Ca", "2e", 0.2197, 0.25, 0.0518], ["Al", "2e", 0.7592, 0.25, 0.1851], ["Ac", "2e", 0.2552, 0.25, 0.5647], ["S", "2e", 0.5613, 0.25, 0.9089], ["S", "2e", 0.5682, 0.25, 0.3717], ["S", "4f", 0.0062, 0.0019, 0.7516]]}}, "values": {"formation_energy_eV_per_atom": -2.051, "energy_above_hull_meV_per_atom": 48, "cohesive_energy_eV_per_atom": 5.05, "band_gap_eV": 2.28, "gap_is_direct": false, "least_direct_gap_eV": 2.51, "density_g_per_cm3": 4.11, "volume_Å3_per_atom": 24.36, "magnetic_order": "none", "formation_energy_with_spin_orbit_eV_per_atom": -2.048, "band_gap_with_spin_orbit_eV": 2.28, "least_direct_gap_with_spin_orbit_eV": 2.52, "dimensions_of_bonding": 3, "is_polar": false, "nearest_neighbours_Å": {"Al–S": 2.2, "Ca–S": 2.85, "Ac–S": 2.9}, "neighbours": {"Ca": "8 S (6 at 2.85 to 3.00 and 2 at 3.62 Å) and 2 Al at 3.42 and 3.52 Å [1 more S at 4.14 Å]", "Al": "4 S (1 at 2.20 and 3 at 2.24 Å) [AlS₄ tetrahedron, angles 98 to 113°]", "Ac": "8 S (6 at 2.90 to 3.11 and 2 at 3.53 Å)", "S1": "1 Al at 2.20 Å, 3 Ca (1 at 2.85 and 2 at 3.62 Å) and 1 Ac at 2.90 Å", "S2": "1 Al at 2.24 Å, 1 Ca at 2.89 Å and 3 Ac (1 at 2.97 and 2 at 3.53 Å)", "S3": "1 Al at 2.24 Å, 2 Ca at 2.91 and 3.00 Å and 2 Ac at 3.06 and 3.11 Å"}, "shortest_distances_of_other_pairs_Å": {"Al–Ac": 3.74}, "lowest_mixture_of_other_formulas": [{"formula": "Ac9Al5S21", "space_group": "R3", "share_of_atoms": 0.556, "formation_energy_eV_per_atom": -2.139, "structure_is_by_analogy": true}, {"formula": "CaS", "space_group": "Fm-3m", "share_of_atoms": 0.222, "formation_energy_eV_per_atom": -2.461, "structure_is_from": "the Materials Project"}, {"formula": "CaAl2S4", "space_group": "Fddd", "share_of_atoms": 0.222, "formation_energy_eV_per_atom": -1.638, "structure_is_from": "the Materials Project"}], "energy_above_that_mixture_meV_per_atom": 48}, "notes_on_the_results": {"notes": ["Through its 8 S, Ca shares faces with 2 Ac, edges with 4 Ca, 4 Al and 2 Ac, and corners with 2 Ca and 4 Ac. Through its 4 S, Al shares edges with 4 Ca and 3 Ac, and corners with 2 Ac. Through its 8 S, Ac shares faces with 2 Ca, edges with 2 Ca, 3 Al and 4 Ac, and corners with 4 Ca, 2 Al and 2 Ac.", "No moments survive from a start with parallel spins.", "The band gap is indirect, from Γ to the zone-boundary point k = (0.5, 0, 0). The least direct gap lies at the zone-boundary point k = (0.5, 0, 0). Here k is in the reciprocal axes of the conventional cell."]}, "run_times": {"relaxation_and_ground_state": ["The learned potential PET-MAD, first guess at the structure, which DFT may not use (14 atoms): 11 s on 4 vCPUs (Intel Xeon).", "r²SCAN single point, 2 runs (14 atoms): 14 s (3×3×3 k-mesh) and 67 s (24 k-points, spin-polarised) on 4 vCPUs (Intel Xeon).", "r²SCAN single point (14 atoms, 120 k-points): 11 s on 16 vCPUs (Intel Xeon).", "r²SCAN relaxation (14 atoms, 24 k-points, 7 steps): 84 s on 4 vCPUs (Intel Xeon).", "r²SCAN single point with band energies (14 atoms, 24 k-points, bands at 87 k-points): 27 s on 16 vCPUs (Intel Xeon).", "r²SCAN single point with band energies, 2 runs (14 atoms, 24 k-points, bands at 22 k-points): 22 to 29 s each on 4 vCPUs (Intel Xeon).", "r²SCAN+SOC single point with band energies (14 atoms, 3×3×3 k-mesh, bands at 14 k-points): 31 s on 16 vCPUs (Intel Xeon).", "Together these used 34 vCPU-minutes."]}}